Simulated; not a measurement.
{"formula": "ZnCrF5", "space_group": "C2/c", "property": "magnetic ground state among collinear orders", "method": {"name": "r²SCAN+U (U = 1 eV on Cr)", "program": "dft", "known_error": "On oxides and halides with a U in our tests, it told rightly whether a magnet has a net moment or is an antiferromagnet in 158 of 184, missed measured ordered moments by 0.3 μB on average, and gave an order to 10 of 11 that really have none. Its competing phases and elements may have used any of our builds. Put on one zero, their energies agreed within 0.13 meV per atom in nine of ten, but about one magnetic run in fifty ended in another state."}, "notes": ["The moments are spins alone, and a site's is that within a sphere whose radius is about 0.4 of its atom's shortest bond.", "In our tests on five chlorides and bromides, the gap in r²SCAN with a U was up to 1.5 eV too narrow. We have tested no fluoride, whose gap may be several eV too narrow."], "caution": "Some of these results are doubtful; see the notes after them.", "values": {"magnetic_order": "ferromagnetic", "kind_of_order_is_decided_in_this_method": false, "net_moment_μB_per_formula_unit": 3.0, "magnetisation_T": 0.41, "site_moments_μB": {"Cr": 2.4}, "list_of_orders": [{"order": "spins opposed in all of the Cr–Cr pairs at 3.66 Å, half at 5.20 Å and none at 7.32 Å", "energy_meV_per_magnetic_atom": -0.2}, {"order": "spins opposed in all of the Cr–Cr pairs at 3.66 Å, half at 5.20 Å and 2/3 at 7.32 Å", "energy_meV_per_magnetic_atom": -0.1}, {"order": "spins opposed in all of the Cr–Cr pairs at 3.66 Å, half at 5.20 Å and 1/3 at 7.32 Å", "energy_meV_per_magnetic_atom": 0.0}, {"order": "parallel spins", "energy_meV_per_magnetic_atom": 0}]}, "structure": {"cell": {"a": 8.346, "b": 6.166, "c": 7.328, "beta": 115.73}, "sites": [["Zn", "4e", 0, 0.4771, 0.25], ["Cr", "4a", 0, 0, 0], ["F", "4e", 0, 0.0996, 0.25], ["F", "8f", 0.0303, 0.3, 0.9646], ["F", "8f", 0.2477, 0.052, 0.6367]], "relaxed_in": "r²SCAN+U (U = 1 eV on Cr)", "starting_structure": "a calculated one from the Materials Project"}, "ground_state": {"method": "r²SCAN+U", "program": "dft", "energy_above_hull_meV_per_atom": 48}, "notes_on_the_results": {"notes": ["By their coarse meshes of k-points, the list's energies can be several meV off.", "The lowest orders that were compared lie within 1 meV per magnetic atom of each other, so in this method the crystal would order only below about 10 K, if at all, unless other pairs of spins couple more strongly.", "In a separate calculation of its elastic constants at 0 K, a strain lowered the structure's energy, so it came out mechanically unstable. These values are for it undistorted.", "The magnetic order is undecided, since the lowest states are too close to rank with confidence. One of them has opposed spins and no net moment, and the values are for another. The pairs that F bridges at over 140° are Cr–F–Cr at 3.66 Å (143°).", "No state is clearly lower than this one, of those found from nine collinear starts. The list's distances and energies, per Cr, are from rougher runs with fewer k-points, on the structure relaxed from parallel spins. With the two compared states relaxed and with the full k-points, the lowest of them lies 0.1 meV per Cr below this state, which is too little to count. The gap depends on the order: in r²SCAN+U and on the same k-points, another state, with opposed spins and no net moment, has a gap that is 0.50 eV wider. The list leaves out further states, from +0.1 up."]}}